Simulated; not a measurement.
{"title": "A matched pair for the selective deposition of Mo: MoO₂Cl₂, with SiMe₃(NMe₂) as the inhibitor, on Mo(110) and on bare HfO₂", "precursor": "MoO₂Cl₂ [dichlorodioxomolybdenum]", "inhibitor": "SiMe₃(NMe₂) [(dimethylamino)trimethylsilane]", "co-reactant": "H₂ [hydrogen]", "series": ["Selective deposition: MoO₂Cl₂ [dichlorodioxomolybdenum], after SiMe₃(NMe₂) [(dimethylamino)trimethylsilane], on two surfaces. The first is bare Mo(110), and the second is each member in turn"], "method": "Plane-wave PAW DFT, on periodic slabs. Learned potentials quenched any glass and proposed the poses and paths, and r²SCAN+rVV10 refined the lowest, so it gives the structures, bond lengths and charges. The other functionals' energies are single points on those structures, with hybrids only where the slab has a gap. A lower pose or path may exist, and only a few sorts of first reaction were searched. On a layer those were up to three sorts at what is left of the surface, and one attack on the inhibitor.", "known_errors": "Such calculations failed our test of whether they predict a measured selectivity. A kinetic rule, which we fixed beforehand, turned their energies into a call of growth on one surface, on the other, or with no selectivity. It was right for 22 of 50 published cases (44%), where always saying “no selectivity” is right for 25. Of the 25 selective cases it got 6 and had 3 backwards, and it called 9 of the other 25 selective. Where all the functionals agreed it was right for 19 of 38. On 24 further cases it got 11, as does that same guess. This tests the slabs, the energies and that rule together, and says nothing of any one energy's accuracy. The simpler comparisons of rates that are given here weren't tested themselves, and neither they nor the methods' agreement should be read as a forecast of whether or where a film grows. Each surface is one small, ideal patch, which is taken to stay as it is. A rate is that of the most reactive site that was found, however scarce, so a face with few such sites can seem as reactive as one with many. Steps, grain boundaries, dirt, later reactions, the precursor's decomposition in the gas and the growth of nuclei are left out, so a ratio of first steps' rates isn't a film's selectivity. This method's transition states missed our check against measurements: r²SCAN+rVV10 put 18 of 19, mostly of small molecules on silicon and metals, lower against the gas than experiments do, and was off by 0.38 eV on average (76% of their mean size, or 3.7 decades in a rate at 250 °C), and rev-vdW-DF2 by 0.30 eV (59%). A second check judged r²SCAN+rVV10's mean errors by pass marks that we fixed beforehand. Its measurements are mostly of small molecules, and its desorptions mostly of weakly bound ones, near 200 K. The 55 free-energy barriers to desorption from metals were 22% off, mostly too high, which passes, but is no better than guessing one value for all (rev-vdW-DF2 was 30% off, mostly too low, and misses). Without Au and Ag r²SCAN+rVV10's error is 32%, which would miss. The 31 on bare oxides and graphite were 18% off, which passes (rev-vdW-DF2 was 29% off, and misses). The 20 prefactors of desorption were 1.5 decades off, mostly too high, which only just passes, but is no better than guessing one value for all. The 16 free-energy barriers to a first reaction on metals were 26% off, mostly too low, which misses (rev-vdW-DF2 was 26% off, mostly too low, and misses). The 14 free-energy barriers to a layer's decomposition on metals were 51% off, mostly too high, which misses, and is no better than guessing one value for all (rev-vdW-DF2 was 50% off, and misses). The worst was four times too high, in a perfect layer that left its fragments no free site, and 3 more layers gave no value. The 10 chances that a precursor reacts at a collision were 4.2 decades off, too high in 8, which misses, and is no better than guessing one value for all (rev-vdW-DF2 was 4.0 decades off, too high in 8, and misses). About half of those references are our estimates from the dose that saturates a face, whereas the calculation is for its best site. The 12 chances that H₂ or CH₄ reacts at a collision with a metal were 1.6 decades off, too high in 12, which passes (rev-vdW-DF2 was 1.0 decades off, too high in 10, and passes). The 43 full layers' densities were 27% off, which misses. On metals the outcome was right for 42 of 43 molecules that react on heating, and 18 of 27 that leave whole, which misses. Another 5 of its slowest cases hadn't ended. No rate was checked for a precursor of Mo, Ru or Hf, on a native oxide, or for any precursor on a layer.", "definitions": "Energies are electronic ones, in eV, with no zero-point term. A binding energy, a top and a reaction energy count from the surface and the molecule apart, and are negative where they lie lower. A reaction's top is its highest saddle, or what stands in for one, and its products may lie higher still. Its barrier is that top above the whole molecule's bound state, as it's given. No barrier was searched between that state and the gas or a path's start, so the desorption barrier is taken as the binding's size. A reaction's values are those of the site where its path was followed, and its product may lie lower at another. A table of the fastest reaction's rates takes each method's own fastest at each temperature. But on a layer each reaction's way in from the gas was followed too, and gives the top where it's the harder step. A layer's loss counts from the intact layer, with any co-reactant apart. It's that of one of the better-held molecules, so a weaker one may go sooner, and the last ones later. A method that has no value for it is given r²SCAN+rVV10's in the fates. Those and the uptakes are a freshly dosed layer's, before any co-reactant. A star marks what is bound to the surface, and ·H a molecule or ligand that has taken up a hydrogen.", "rates": {"about": "Rates are by transition-state theory, from each named method's energies on r²SCAN+rVV10's structures, with a value for each temperature. The spread is the range of the methods' logarithms. rev-vdW-DF2 and optB88-vdW are close kin, so their agreement shows little. Gases are ideal, with their translation, rigid rotation, symmetry number and spin. Calculated vibrations are r²SCAN+rVV10's harmonic ones, of the whole molecule and of the surface's light atoms that it engages. A small imaginary one counts as real, and any under 50 cm⁻¹ is raised to that. Vibrations from the clean face are r²SCAN+rVV10's harmonic ones for the same sort of state without the inhibitor, so they leave out any entropy that crowding takes. Estimated vibrations come from a rule of ours, which turns a gas's rigid motions into soft vibrations and is fitted to calculated ones, so their prefactors are only typical ones. On 919 calculated states, most of them outside that fit, it misses the free energy's thermal part by 12% on average (about 13-fold in a rate at 280 °C), and by far more with bulky ligands, so it's shifted to match a like calculated state where there is one. Every site is taken to cover 0.2 nm², to match the calculated one, to ignore its neighbours and to trap each molecule that strikes it while it's empty. Desorption follows from that by detailed balance. “At once” marks a constant over kT/h, about 10¹³ s⁻¹, where this theory fails and no spread is given. A reaction's rate is how fast an unreacted site is converted for good, if that were its only reaction. A product can fall back until its by-product leaves, or until a further step uses it up, which is assumed to take a second. Only the time that a site spends unreacted is counted, so a rate can exceed that step's. A reaction with no barrier, whose product lies below the bound molecule, is taken straight from the gas, with no wait as that molecule, so its rate is an upper limit. A layer's group that leaves as a molecule counts as lost only once it's in the gas. An H atom that splits off an arriving molecule on a metal is assumed not to return. The rate includes the wait for a molecule, so it can't exceed the collisions, and methods that all reach that limit may still differ on the barrier. Tunnelling, other conformers and a weakly bound molecule's free gliding are left out, so the spread isn't the whole error. These are single steps on an ideal face, and not rates of growth.", "celsius": [250, 400, 550], "pressures_Pa": {"precursor": 10, "inhibitor": 100, "co-reactant": 100}}, "surfaces": {"Mo(110)": {"is": "bare Mo(110)", "work_function_eV": {"r²SCAN+rVV10": 4.74}}, "bare HfO₂": {"is": "bare amorphous HfO₂", "note": "This is one patch of 1.2 nm² of one glass, whose sites differ from each other and from other patches'.", "slab's_band_edges_from_the_vacuum_eV": {"r²SCAN+rVV10": {"highest_filled": -7.09, "lowest_empty": -2.8}, "HSE06-D3(BJ)": {"highest_filled": -7.79, "lowest_empty": -2.43}}}}, "precursor_on_the_clean_surfaces": {"Mo(110)": {"cell": "1.12 nm², 64 atoms before the gas, 3×3 k-points and 540 eV", "doubts": ["Some of these results are doubtful; see the notes after them."], "whole_molecule": {"held_by": "4 bonds between its Mo and the face's Mo, 4 bonds between its O and the face's Mo and 5 bonds between its Cl and the face's Mo", "shortest_distances_Å": {"its Mo to the face's Mo": 2.39, "its O to the face's Mo": 1.91, "its Cl to the face's Mo": 2.51}, "its_most_stretched_bond": "Mo–Cl, by 27%", "bader_charge_of_the_bound_molecule_e": -2.42, "binding_energy_eV": {"r²SCAN+rVV10": -5.06, "rev-vdW-DF2": -4.54, "optB88-vdW": -4.52, "spread": "0.54 eV (11%)"}, "vibrations": "calculated", "desorption": {"log10_prefactor_per_second_at_400_C": 17.6, "log10_rate_constant_per_second": {"r²SCAN+rVV10": [-30.1, -19.5, -12.7], "rev-vdW-DF2": [-25.1, -15.5, -9.5], "optB88-vdW": [-24.9, -15.4, -9.4], "spread": [5.2, 4.1, 3.3]}}}, "fastest_reaction_by_r²SCAN+rVV10_at_400_C": {"equation": "MoO₂Cl₂ → MoO₂Cl* + Cl*", "doubts": ["Some of these results are doubtful; see the notes after them."], "sort": "scission of its Mo–Cl bond", "bader_charge_of_the_gas's_atoms_at_its_end_e": -2.71, "reaction_energy_eV": {"r²SCAN+rVV10": -5.98, "rev-vdW-DF2": -5.35, "optB88-vdW": -5.3, "spread": "0.68 eV (11%)"}, "vibrations": "calculated", "notes_on_the_results": {"doubts": ["No barrier was found on the path to its product, so its rate is an upper limit.", "Its reaction energy is that of a lower form of the product, to which no way was calculated."]}}, "other_reactions": [{"equation": "MoO₂Cl₂ → MoOCl* + O* + Cl*, in which further bonds part too", "doubts": ["Some of these results are doubtful; see the notes after them."], "r²SCAN+rVV10": {"reaction_energy_eV": -6.15}, "notes_on_the_results": {"doubts": ["Another proposed path, which might be lower, came to nothing in DFT.", "One of its bonds parts where no saddle was located, so its saddle is that of another stage.", "Bonds other than its own changed too, and the energies include that."]}}], "notes_on_the_results": {"doubts": ["The bound molecule has a bond far longer than in the gas (Mo–Cl, by 27%), so it's only loosely called whole.", "The single point of the bound molecule has a force of 0.18 eV/Å, where the run that made its structure had 0.02. That run had no spin, and the single point has moments."]}}, "bare HfO₂": {"cell": "1.19 nm², 93 atoms before the gas, 1×1 k-points and 540 eV", "whole_molecule": {"held_by": "1 bond between its Mo and the face's O, 1 bond between its O and the face's Hf and 1 bond between its Cl and the face's Hf", "shortest_distances_Å": {"its Mo to the face's O": 1.87, "its O to the face's Hf": 2.09, "its Cl to the face's Hf": 2.61}, "its_most_stretched_bond": "Mo–Cl, by 15%", "bader_charge_of_the_bound_molecule_e": -0.23, "binding_energy_eV": {"r²SCAN+rVV10": -3.08, "rev-vdW-DF2": -2.62, "optB88-vdW": -2.8, "HSE06-D3(BJ)": -3.23, "ωB97M-V": -3.08, "spread": "0.61 eV (20%)"}, "vibrations": "calculated", "desorption": {"log10_prefactor_per_second_at_400_C": 17.7, "log10_rate_constant_per_second": {"r²SCAN+rVV10": [-10.6, -4.3, -0.3], "rev-vdW-DF2": [-6.2, -0.9, 2.5], "optB88-vdW": [-7.9, -2.2, 1.4], "HSE06-D3(BJ)": [-12.0, -5.4, -1.2], "ωB97M-V": [-10.6, -4.3, -0.3], "spread": [5.8, 4.5, 3.7]}}}, "fastest_reaction_by_r²SCAN+rVV10_at_400_C": {"equation": "MoO₂Cl₂ → MoO₂Cl* + Cl*", "doubts": ["Some of these results are doubtful; see the notes after them."], "sort": "scission of its Mo–Cl bond", "bader_charge_of_the_gas's_atoms_at_its_end_e": -0.29, "reaction_energy_eV": {"r²SCAN+rVV10": -2.87, "rev-vdW-DF2": -2.39, "optB88-vdW": -2.56, "HSE06-D3(BJ)": -3.0, "ωB97M-V": -2.92, "spread": "0.61 eV (21%)"}, "vibrations": "calculated", "notes_on_the_results": {"doubts": ["No barrier was found on the path to its product. By r²SCAN+rVV10 at 400 °C its product mostly falls back, so its rate rests on the assumed further step, and would be higher if that is quicker."]}}}}, "inhibitor_on_the_clean_surfaces": {"Mo(110)": {"cell": "1.12 nm², 64 atoms before the gas, 3×3 k-points and 510 eV", "whole_molecule": {"held_by": "1 bond between its N and the face's Mo", "shortest_distances_Å": {"its N to the face's Mo": 2.45}, "its_most_stretched_bond": "Si–N, by 5%", "bader_charge_of_the_bound_molecule_e": -0.12, "binding_energy_eV": {"r²SCAN+rVV10": -1.33, "rev-vdW-DF2": -1.1, "optB88-vdW": -1.15, "spread": "0.23 eV (17%)"}, "vibrations": "calculated", "desorption": {"log10_prefactor_per_second_at_400_C": 18.3, "log10_rate_constant_per_second": {"r²SCAN+rVV10": [6.1, 8.9, 10.6], "rev-vdW-DF2": [8.4, 10.6, 12.0], "optB88-vdW": [7.9, 10.3, 11.7], "spread": [2.3, 1.7, 1.4]}}}, "fastest_reaction_by_r²SCAN+rVV10_at_400_C": {"equation": "SiMe₃(NMe₂) → C₅H₁₄NSi* + H*, by C–H scission", "doubts": ["Some of these results are doubtful; see the notes after them."], "sort": "scission of one of its C–H bonds", "lengths_at_its_top_Å": {"C–H, parting": 1.43}, "bader_charge_of_the_gas's_atoms_at_its_end_e": -1.11, "reaction_energy_eV": {"r²SCAN+rVV10": -2.35, "rev-vdW-DF2": -2.03, "optB88-vdW": -1.97, "spread": "0.38 eV (16%)"}, "vibrations": "calculated", "log10_prefactor_per_second_at_400_C": 12.0, "notes_on_the_results": {"doubts": ["By r²SCAN+rVV10 at 400 °C its H could return within a second, so its rate holds only if that H is carried off.", "Its reaction energy is that of a lower form of the product, to which no way was calculated."]}}, "other_reactions": [{"equation": "SiMe₃(NMe₂) → SiC₄H₁₂N* + CH₃*", "doubts": ["Some of these results are doubtful; see the notes after them."], "r²SCAN+rVV10": {"reaction_energy_eV": -2.36}, "notes_on_the_results": {"doubts": ["At 400 °C its product mostly falls back.", "Its reaction energy is that of a lower form of the product, to which no way was calculated."]}}, {"equation": "SiMe₃(NMe₂) → SiMe₃* + NMe₂*", "doubts": ["Some of these results are doubtful; see the notes after them."], "r²SCAN+rVV10": {"reaction_energy_eV": -2.42}, "notes_on_the_results": {"doubts": ["No path was found.", "On its path the molecule comes near its periodic image, so the values include that contact."]}}]}, "bare HfO₂": {"cell": "1.19 nm², 93 atoms before the gas, 1×1 k-points and 540 eV", "whole_molecule": {"held_by": "1 bond between its N and the face's Hf", "shortest_distances_Å": {"its N to the face's Hf": 2.37}, "its_most_stretched_bond": "Si–N, by 6%", "bader_charge_of_the_bound_molecule_e": 0.08, "binding_energy_eV": {"r²SCAN+rVV10": -1.8, "rev-vdW-DF2": -1.54, "optB88-vdW": -1.76, "HSE06-D3(BJ)": -1.94, "ωB97M-V": -1.91, "spread": "0.40 eV (22%)"}, "vibrations": "calculated", "desorption": {"log10_prefactor_per_second_at_400_C": 18.8, "log10_rate_constant_per_second": {"r²SCAN+rVV10": [3.0, 6.6, 8.8], "rev-vdW-DF2": [5.5, 8.5, 10.4], "optB88-vdW": [3.4, 6.8, 9.0], "HSE06-D3(BJ)": [1.7, 5.5, 7.9], "ωB97M-V": [2.0, 5.8, 8.1], "spread": [3.8, 3.0, 2.5]}}}, "fastest_reaction_by_r²SCAN+rVV10_at_400_C": {"equation": "SiMe₃(NMe₂) → SiMe₃* + NMe₂*", "doubts": ["Some of these results are doubtful; see the notes after them."], "sort": "scission of its Si–NMe₂ bond", "lengths_at_its_top_Å": {"Si–N, parting": 2.3, "Si–O, forming": 1.78, "N–Hf, forming": 2.21}, "bader_charge_of_the_gas's_atoms_at_its_end_e": 0.28, "reaction_energy_eV": {"r²SCAN+rVV10": -2.64, "rev-vdW-DF2": -2.24, "optB88-vdW": -2.5, "HSE06-D3(BJ)": -2.84, "ωB97M-V": -2.77, "spread": "0.60 eV (23%)"}, "vibrations": "calculated", "log10_prefactor_per_second_at_400_C": 11.1, "notes_on_the_results": {"doubts": ["A path with a saddle 0.20 eV lower was passed over, for its poorer product or its other stages.", "Its reaction energy is that of a lower form of the product, to which no way was calculated."]}}}}, "inhibitor_layers": {"Mo(110)": {"form": "a layer of SiC₅H₁₄N from SiMe₃(NMe₂), held by C–Mo and N–Mo bonds (SiMe₃(NMe₂) → SiC₅H₁₄N* + ½ H₂)", "molecules_in_the_cell": 3, "molecules_per_nm2": 2.0, "height_Å": 5.5, "bonds_to_the_face": {"C–Mo": {"for_each_molecule": 2.3, "mean_Å": 2.36}, "N–Mo": {"for_each_molecule": 1.0, "mean_Å": 2.44}}, "share_of_the_face_hidden_from_above": 0.82, "widest_opening_from_above_Å": 1.9, "widest_opening_with_one_missing_Å": 7.2, "loss_by_heat": {"equation": "C₅H₁₄NSi* → CH₂* + C₄H₁₂NSi*", "doubts": ["Only the scission of one of each molecule's Si–C bonds was searched. Its other bonds may part far sooner.", "Some of these results are doubtful; see the notes after them."], "reaction_energy_eV": {"r²SCAN+rVV10": -0.34, "rev-vdW-DF2": -0.27, "optB88-vdW": -0.13, "spread": "0.21 eV (62%)"}, "vibrations": "calculated and estimated", "log10_rate_of_crossing_its_top_per_molecule_per_second": {"r²SCAN+rVV10": [10.1, 10.6, 11.0], "rev-vdW-DF2": [10.3, 10.8, 11.1], "optB88-vdW": [9.4, 10.1, 10.5], "spread": [0.9, 0.7, 0.6]}, "notes_on_the_results": {"doubts": ["By r²SCAN+rVV10 at 400 °C its product mostly falls back, so its rate of crossing is an upper limit on its decomposing by this path.", "In C₅H₁₄NSi* → CH₂* + C₄H₁₂NSi* nothing was followed to the gas. Its products lie where the path ended, which may be far above their lowest places. So the molecule may decompose nearly as fast as it crosses that top."]}}, "loss_by_H₂": {"equation": "C₅H₁₄NSi* + H₂ → SiMe₃(NMe₂) + H*", "doubts": ["Some of these results are doubtful; see the notes after them."], "reaction_energy_with_the_by_product_in_the_gas_eV": {"r²SCAN+rVV10": 0.46, "rev-vdW-DF2": 0.46, "optB88-vdW": 0.58, "spread": "0.12 eV (26%)"}, "vibrations": "calculated", "notes_on_the_results": {"doubts": ["Its path passes through a minimum at -1.47 eV in r²SCAN+rVV10, and its rate includes the wait there, with another state's vibrations standing in for that minimum's.", "This is of H₂'s binding. The bound molecule has a bond far longer than in the gas (H–H, by 25%), so it's only loosely called whole.", "The layer is crowded, in that its weakest molecule gains 0.4 eV less than a lone one in r²SCAN+rVV10. Any one molecule's loss can relieve that, so a fast loss may only thin the layer."]}}}, "bare HfO₂": {"form": "a layer of SiC₃H₉ and C₂H₆N from SiMe₃(NMe₂), held by Si–O bonds (SiMe₃(NMe₂) → SiC₃H₉* + C₂H₆N*)", "doubts": ["Some of these results are doubtful; see the notes after them."], "molecules_in_the_cell": 1, "molecules_per_nm2": 0.8, "height_Å": 3.9, "bonds_to_the_face_of_its_largest_fragment": {"Si–O": {"for_each_molecule": 1.0, "mean_Å": 1.68}}, "share_of_the_face_hidden_from_above": 0.43, "widest_opening_from_above_Å": 6.2, "notes_on_the_results": {"doubts": ["The layer that we call full hides 43% of the face, not counting the face's own groups, and has an opening 6.2 Å wide. One more molecule can be added, and only our criterion on its energy stops the layer there.", "Its first molecule's energy is -2.20 eV in r²SCAN+rVV10, where the separate calculation of its reactions on the clean face gave -2.64, at another site or in another pose or cell."]}}}, "precursor_on_a_full_layer": {"bare HfO₂": {"note": "These take the layer as given, though r²SCAN+rVV10 doesn't show it to stay at 550 °C.", "cell": "1.19 nm², with 115 atoms in the slab and its layer, 1×1 k-points and a cutoff of 540 eV", "doubts": ["Some of these results are doubtful; see the notes after them."], "whole_molecule": {"held_by": "bonding of its Mo to the face's O, bonding of its O to the face's Hf and bonding of its Cl to the face's Hf", "shortest_distances_Å": {"its Cl to the face's Hf": 2.72, "its O to the face's Hf": 2.28, "its Mo to the face's O": 1.94}, "height_of_its_Mo_above_the_undisturbed_layer's_highest_heavy_atom_Å": -1.7, "bader_charge_of_the_bound_molecule_e": -0.27, "binding_energy_eV": {"r²SCAN+rVV10": -1.62, "rev-vdW-DF2": -1.27, "optB88-vdW": -1.49, "HSE06-D3(BJ)": -1.78, "spread": "0.51 eV (31%)"}, "vibrations": "estimated", "desorption": {"log10_prefactor_per_second_at_400_C": 17.0, "log10_rate_constant_per_second": {"r²SCAN+rVV10": [2.8, 6.0, 8.0], "rev-vdW-DF2": [6.2, 8.7, 10.2], "optB88-vdW": [4.1, 7.0, 8.8], "HSE06-D3(BJ)": [1.3, 4.8, 7.0], "spread": [4.9, 3.9, 3.2]}}}, "other_reactions": [{"equation": "MoO₂Cl₂ → MoO₂Cl* + Cl*", "doubts": ["Some of these results are doubtful; see the notes after them."], "notes_on_the_results": {"doubts": ["No barrier was found.", "At 400 °C its product mostly falls back.", "That nothing hinders its way from the gas is the learned potential's finding alone."]}}], "notes_on_the_results": {"doubts": ["Other bonds changed too, or an inhibitor was pushed up, and the energies include that.", "D3's coefficients for Mo switch near these structures, by a step of about 0.13 eV for each such atom, so HSE06-D3(BJ)'s values are less sure."]}}}, "precursor_on_a_layer_with_one_molecule_missing": {"Mo(110)": {"note": "These take the layer as given, though r²SCAN+rVV10 doesn't show it to stay at 250 or 400 or 550 °C.", "cell": "1.54 nm², with 130 atoms in the slab and its layer, 2×2 k-points and a cutoff of 540 eV", "not_searched": ["No further reaction was searched, since in the learned potential the precursor reacts freely with the face itself."], "whole_molecule": {"held_by": "bonding of its Mo to the face's Mo, bonding of its O to the face's Mo and bonding of its Cl to the face's Mo", "shortest_distances_Å": {"its Mo to the face's Mo": 2.47}, "height_of_its_Mo_above_the_undisturbed_layer's_highest_heavy_atom_Å": -2.9, "bader_charge_of_the_bound_molecule_e": -2.63, "binding_energy_eV": {"r²SCAN+rVV10": -5.57, "rev-vdW-DF2": -5.04, "optB88-vdW": -5.07, "spread": "0.53 eV (10%)"}, "vibrations": "estimated", "desorption": {"log10_prefactor_per_second_at_400_C": 18.2, "log10_rate_constant_per_second": {"r²SCAN+rVV10": [-34.4, -22.7, -15.3], "rev-vdW-DF2": [-29.3, -18.7, -12.0], "optB88-vdW": [-29.6, -18.9, -12.2], "spread": [5.1, 4.0, 3.3]}}}, "fastest_reaction_by_r²SCAN+rVV10_at_400_C": {"equation": "MoO₂Cl₂ → MoO₂Cl* + Cl*", "doubts": ["Some of these results are doubtful; see the notes after them."], "sort": "scission of its Mo–Cl bond", "reaction_energy_eV": {"r²SCAN+rVV10": -5.44, "rev-vdW-DF2": -4.91, "optB88-vdW": -4.96, "spread": "0.53 eV (10%)"}, "vibrations": "from the clean face and estimated", "notes_on_the_results": {"doubts": ["No barrier was found on the path to its product. By r²SCAN+rVV10 at 400 °C its product mostly falls back, so its rate rests on the assumed further step, and would be higher if that is quicker, as when its parts move apart on the metal or one of them desorbs.", "That nothing hinders its way from the gas is the learned potential's finding alone."]}}}, "bare HfO₂": "The cell holds one molecule, so this is the clean surface."}, "comparison": {"about": "These are calculated steps on ideal slabs, and no forecast of whether or where a film grows, even where the methods agree. A rule that we built on such steps called 22 of 50 published cases of selective deposition rightly (44%), where always saying “no selectivity” gets 25. What follows comes from the same states as the rates above. The precursor's uptake is how often an empty site gains it for at least a second. Where the bound molecule stays that long, every collision is assumed to count, less any that a calculated saddle before that state turns back. Otherwise it's the collisions times the chance of its likeliest reaction that leaves its central atom there. It has a range where a product can fall back or carry that atom off, or where the whole molecule, if it ignored its neighbours, would fill most sites but leaves within a second, as the further step that uses that state up takes a second or no time. Where r²SCAN+rVV10 has a by-product leave within that second, its calculated exit is the further step, and gives no range. By our own criterion the inhibitor stays where a lone molecule takes the layer's form within 100 s at 100 Pa, and then can't return to the gas within a second. A form that loses an H to a metal, or an acidic one to a bare metallic nitride's N or a metal's adsorbed O (whose hop to the metal is assumed), stays instead unless it's over 0.2 eV uphill in free energy, with that H adsorbed or gone as H₂ at 0.1 Pa, and always where we lack the H's energy. The layer is then taken to be complete, unless heat removes one of its molecules, or takes one over the top of a scission on a metal (other than a β hydrogen's), within a second, which may only thin it, and the precursor then has no rate. Nor has it where a form that wouldn't last crosses such a top, or loses one of two fragments other than H, sooner than it returns to the gas. Otherwise, where no form stays the surface is taken to be clean, though a few molecules may still break there, and where only another form does, whose layer wasn't calculated, the precursor has no rate. A layer is full by our own cut-off on what a further molecule gains, and a missing molecule's site is as it was before the inhibitor came. Further bonds, cross-links and reactions of a molecule's leftover ligands are left out, and only a few sorts of loss were searched. A form that has given off a by-product is assumed not to return, though on a hydroxylated oxide it might, by taking a neighbouring OH's proton.", "the_inhibitor's_fate": {"Mo(110)": {"note": "These leave out a possible way of decomposing, which wasn't searched.", "r²SCAN+rVV10": ["thins or decomposes", "thins or decomposes", "thins or decomposes"], "rev-vdW-DF2": ["thins or decomposes", "thins or decomposes", "thins or decomposes"], "optB88-vdW": ["thins or decomposes", "thins or decomposes", "thins or decomposes"]}, "bare HfO₂": {"note": "These leave out its decomposition, which has no calculated rate.", "r²SCAN+rVV10": ["stays", "stays", "doesn't stay"], "rev-vdW-DF2": ["stays", "stays", "doesn't stay"], "optB88-vdW": ["stays", "stays", "doesn't stay"], "HSE06-D3(BJ)": ["stays", "stays", "stays"], "ωB97M-V": ["stays", "stays", "doesn't stay"]}}, "log10_of_the_precursor's_uptake_on_Mo(110)_over_that_on_bare HfO₂": {"without the inhibitor": {"r²SCAN+rVV10": [0.0, 0.0, 0.0], "rev-vdW-DF2": [0.0, 0.0, "0.0 to 3.3"], "optB88-vdW": [0.0, 0.0, "0.0 to 2.2"], "spread": [0.0, 0.0, 3.3]}}, "at_400_C": {"without the inhibitor": "By r²SCAN+rVV10, on Mo(110) the precursor binds by 5.1 eV and stays, and is assumed to be taken up at every collision, which is an upper limit, as any barrier on its way in is left out. On Mo(110) its bound state already has a bond far longer than in the gas, and so is partly reacted. On bare HfO₂ the precursor binds by 3.1 eV and stays, and is assumed to be taken up at every collision, which is an upper limit, as any barrier on its way in is left out. Its calculated uptake is within tenfold on the two by all 3 methods. It's over 1 s⁻¹ on both by all 3 methods."}}, "run_times": {"about": "Measured hours of all the calculations that this pair draws on, most of which other records share. A card is a GPU.", "programs": ["dft", "dft", "PET-MAD-S 1.6.0", "simple-dftd3 1.7"], "r²SCAN+rVV10": {"core_hours": 1331.85}, "rev-vdW-DF2": {"core_hours": 117.52}, "optB88-vdW": {"core_hours": 112.72}, "HSE06-D3(BJ)": {"core_hours": 74.99, "card_hours": 0.01}, "ωB97M-V": {"core_hours": 148.44, "card_hours": 0.01}, "searches, and other runs": {"core_hours": 379.02, "card_hours": 0.14}}}